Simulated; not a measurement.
{"guest": "In", "face": "tetragonal WSi₂(112)", "about": "In in place of W, from the face inwards. That bears on whether it gathers at the face of a growing film of WSi2, or is buried in it. The face was cut from the crystal with a = 3.23, c = 7.86 Å, with Si outermost. Its outer atoms shift off their symmetric places, in patterns that lie within 0.02 eV a cell of one another.", "method": "Plane-wave PAW DFT in VASP 6.6.1, with its usual datasets at 450 eV. rev-vdW-DF2 made the structures, from the proposals of the learned potential PET-MAD. RPBE, BEEF-vdW and r²SCAN+rVV10 are single points on those, with all lengths scaled to each one's own lattice. The face is an ideal one, in a small cell with no other defect, and energies are electronic unless they say otherwise. The slab is W20Si48, 10.4 Å thick with its lowest 20 atoms held, in a cell of 0.83 nm² by 24 Å. Its k-mesh is 3×2 shifted for structures and 4×4 shifted for energies, which are extrapolated from a Gaussian smearing of 0.2 eV, and have a dipole correction. The slab's runs have no spin, and each state was tested for a magnet from one start in rev-vdW-DF2. Against rev-vdW-DF2's, lengths are +0.5% in RPBE, +0.0% in BEEF-vdW, -0.6% in r²SCAN+rVV10. The guest is counted from InH3 less 3/2 H2, in the gas, and the atom that it replaces from solid W, which needn't be in equilibrium with this compound.", "search": "One W atom was replaced in each of 3 of its planes. At each site, PET-MAD relaxed 32 starts up to 1.5 Å off the site, and DFT the lowest one or two that stayed within 2.4 Å of it and left the other atoms on theirs. Any structure in which whole planes of the film had slid was set aside, even if lower, since these values are for the unfaulted film. The guest may be lower between the atoms, on top of the face, or where a neighbour has filled the site, none of which is sought here, and nor is any barrier.", "known_errors": ["Our check against measurements, mostly quoted ones, had only lone atoms in pure metals, with no halogen and only two on a lattice site. It added the interstitials' zero-point energies. For the deepest H's energy against the enthalpy of solution in the bulk, in 14 cases (H), rev-vdW-DF2 was off by a mean 0.11 eV (24% of their mean size), and by 21% in the changes between them, which met our mark. The first figure is 42% in RPBE, 52% in BEEF-vdW and 23% in r²SCAN+rVV10. For the face's state against the deepest, beside the enthalpy of segregation, in 15 cases (C, S, Si and H), rev-vdW-DF2 was off by a mean 0.29 eV (23% of their mean size), and by 56% in the changes between them, which missed our mark. The first figure is 25% in RPBE, 25% in BEEF-vdW and 30% in r²SCAN+rVV10. Those on a lattice site were off by 0.70 eV (50%) and 0.75 eV (79%), against measurements that we had marked beforehand as weak.", "In random samples, the differences between a case's states and tops moved by a mean 0.01 eV (1% of their mean size) and at most 0.10 eV, in 174 cases, with two more k-points each way in rev-vdW-DF2. Lone atoms' formation energies then moved by a mean 0.01 eV (1% of their mean size) and at most 0.14 eV, in 171 cases. The Bader charges' grid wasn't tested.", "Our DFT code, a second code with its own datasets, differed on the energies between states and tops by a mean 0.02 eV (1% of their mean size) and at most 0.14 eV, in 122 cases, and in r²SCAN+rVV10 by a mean 0.02 eV (1% of their mean size) and at most 0.15 eV, in 122 cases. It didn't repeat the formation energies.", "On lattice sites, a larger slab moved those differences in rev-vdW-DF2 by a mean 0.11 eV (13% of their mean size) and at most 0.53 eV, in 18 cases, and the formation energies by a mean 0.09 eV (5% of their mean size) and at most 0.59 eV, in 20 cases.", "Between the atoms, a larger slab moved those differences in rev-vdW-DF2 by a mean 0.08 eV (4% of their mean size) and at most 0.37 eV, in 9 cases, and the formation energies by a mean 0.05 eV (4% of their mean size) and at most 0.20 eV, in 9 cases.", "With three times the starts, on the same potential, 1 of 119 states and 1 of 15 tops were new or over 0.05 eV lower."], "sites": [{"site_under_the_outermost_atoms_Å": 1.2, "outcome": "No minimum was found with the guest on that site. DFT's starts ended 1 with the guest over 2.4 Å from the site and 1 with one of the film's atoms moved by over 1.5 Å."}, {"site_under_the_outermost_atoms_Å": 3.1, "the_guest_lies": "in the site", "formation_energy_eV": {"rev-vdW-DF2": 1.36, "RPBE": 1.89, "BEEF-vdW": 1.71, "r²SCAN+rVV10": 1.78, "range": "0.53 eV, 31% of their mean size", "signs": "agree"}, "energy_over_that_at_5.1_Å_eV": {"rev-vdW-DF2": -0.57, "RPBE": -0.56, "BEEF-vdW": -0.57, "r²SCAN+rVV10": -0.55, "range": "0.02 eV, 4% of their mean size", "signs": "agree"}, "in_rev-vdW-DF2": {"move_off_the_site_Å": 0.38, "height_over_the_clean_face's_outermost_atoms_Å": -2.77, "nearest_neighbours_Å": {"Si": [2.73, 2.76, 2.77, 2.77, 2.81, 2.82, 2.82, 2.92, 3.01, 3.23], "W": [2.99, 2.99]}, "bader_charge_e": 0.43, "largest_move_of_a_film_atom_Å": 1.07, "it_and_its_neighbours_Å": "In 0.00 0.00 -2.77; Si -0.01 -2.49 -1.64; Si 0.00 2.35 -1.31; Si 2.34 1.07 -3.78; Si -2.34 1.07 -3.78; Si -2.49 -1.27 -2.50; Si 2.50 -1.28 -2.50; Si 0.00 2.27 -4.44; Si 0.00 -2.36 -4.48; W 2.30 1.05 -1.18; W -2.31 1.05 -1.18; Si 0.00 -0.11 -5.77; Si -0.02 0.42 0.43"}}, {"site_under_the_outermost_atoms_Å": 5.1, "the_guest_lies": "in the site", "formation_energy_eV": {"rev-vdW-DF2": 1.93, "RPBE": 2.44, "BEEF-vdW": 2.28, "r²SCAN+rVV10": 2.34, "range": "0.51 eV, 23% of their mean size", "signs": "agree"}, "in_rev-vdW-DF2": {"move_off_the_site_Å": 0.12, "height_over_the_clean_face's_outermost_atoms_Å": -5.0, "nearest_neighbours_Å": {"Si": [2.73, 2.73, 2.73, 2.74, 2.74, 2.75, 2.76, 2.76, 2.78, 2.81], "W": [3.15, 3.16, 3.26, 3.26]}, "bader_charge_e": 0.4, "largest_move_of_a_film_atom_Å": 0.28, "it_and_its_neighbours_Å": "In 0.00 0.00 -5.00; Si 0.00 -0.01 -7.73; Si 0.00 -2.38 -3.64; Si 0.00 2.36 -3.61; Si -2.39 -1.16 -4.34; Si 2.40 -1.16 -4.34; Si 0.00 -0.01 -2.25; Si -2.40 1.14 -5.75; Si 2.40 1.14 -5.75; Si 0.00 2.35 -6.49; Si 0.00 -2.36 -6.52; W -2.27 1.11 -3.11; W 2.27 1.11 -3.11; W -2.28 -1.14 -7.02; W 2.28 -1.14 -7.02"}}], "doubts": ["Some of these results are doubtful; see the notes after them."], "notes_on_the_results": {"doubts": ["The state at 3.1 Å isn't the lowest that was found. A structure with one of the film's atoms moved by over 1.5 Å lies 0.07 eV lower, in rev-vdW-DF2 on the structures' mesh, and such structures weren't sought for themselves."]}, "run_times": ["rev-vdW-DF2 single points on a crystal at several volumes in VASP, 2 runs (1 to 3 atoms): 327 to 403 s each on 16 vCPUs (AMD EPYC, Intel Xeon).", "RPBE single points on a crystal at several volumes in VASP, 2 runs (1 to 3 atoms): 21 to 76 s each on 16 vCPUs (AMD EPYC, Intel Xeon).", "BEEF-vdW single points on a crystal at several volumes in VASP, 2 runs (1 to 3 atoms): 228 to 552 s each on 16 vCPUs (AMD EPYC, Intel Xeon).", "r²SCAN+rVV10 single points on a crystal at several volumes in VASP, 2 runs (1 to 3 atoms): 94 to 250 s each on 16 vCPUs (AMD EPYC).", "a search with the learned potential PET-MAD, 4 runs (68 atoms): 62 to 146 s each on 16 vCPUs (AMD EPYC).", "rev-vdW-DF2 relaxation of a slab in VASP, with the learned potential PET-MAD choosing the steps, 7 runs (68 atoms): 608 to 1,410 s each on 16 vCPUs (AMD EPYC, Intel Xeon).", "rev-vdW-DF2 single point on a slab in VASP, with Bader's charges by critic2, 3 runs (68 atoms): 553 to 666 s each on 16 vCPUs (AMD EPYC, Intel Xeon).", "RPBE, BEEF-vdW and r²SCAN+rVV10 single points on a slab in VASP, 3 runs (68 atoms): 2,685 to 3,326 s each on 16 vCPUs (AMD EPYC).", "rev-vdW-DF2 test for spin in VASP, 3 runs (68 atoms): 905 to 1,729 s each on 16 vCPUs (AMD EPYC, Intel Xeon).", "rev-vdW-DF2 relaxation of a molecule, and its single points in four functionals, in VASP, 2 runs (2 to 4 atoms): 132 to 344 s each on 16 vCPUs (AMD EPYC)."]}